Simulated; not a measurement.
{"material": "ScB₁₂ on diamond(110)", "family": "contacts to diamond", "design": {"semiconductor": "diamond", "face": "(110)", "contact": "ScB12", "termination": null}, "name": "ScB₁₂ on diamond(110)", "semiconductor": "diamond", "semiconductor_face": "(110)", "contact": "ScB12", "contact_structure": "relaxed from COD 1511397", "contact_space_group": "Fm-3m", "spin": "none, so any magnetic order is left out", "terminating_element": null, "segregated_element": null, "method": "Periodic cells of alternating semiconductor and contact, each with two interfaces and its own orientation of the contact, which takes the strain. The learned potential PET-MAD chose each cell's endings and arrangement. Our DFT code then relaxed all but the semiconductor's middle in r²SCAN (PAW, 480 eV). A barrier joins r²SCAN's Fermi level to the bulk's HSE06 band edges through the electrostatic potential in that middle, with spin–orbit coupling in the valence edge. It and the interface energy are means of the cell's two interfaces. The interface energy is against the bulk semiconductor and the strained contact, whose strain energy is the learned potential's, at the chemical potentials given, which are in the middle of any range that is left free, and against the pure element for any added atoms. That with no reservoir has each cell at the potentials that favour it least, of those that the two crystals allow. A relaxation has settled once its forces are under 0.12 eV/Å and the next step promises under 0.03 eV, or once they are under 0.35 eV/Å and two steps have gained under 0.03 eV.", "check_against_measurements": {"summary": "This method failed its comparison with measurements on such contacts. Against published hole barriers of 38 contacts on bare or terminated diamond, it was 0.62 eV off (root mean square), and 0.31 eV too high on average. The difference between two contacts or terminations was 0.66 eV off, which ties with the 0.67 eV of predicting none. Compounds and interface energies are unchecked. That comparison came before terminated faces were made to keep their order, and a rerun of most of those cases was no better. The calculated gap is 5.30 eV, against a measured 5.47 (as quoted by Baumann and Nemanich, Journal of Applied Physics 83, 2072, 1998). So these values are this method's, and aren't known to be a real contact's.", "properties": {}}, "notes": ["every interface is clean and at 0 K; the search lets the outer 3 to 4 Å of each crystal mix, which for a reactive metal can take up most or all of the contact, as that may be only 11 Å thick", "the search is short and can miss the lowest arrangement, and the barriers have no image lowering or band bending", "the k-mesh is shifted to leave out the zone's centre, so states at a band's very edge aren't sampled; a negative barrier means that the Fermi level lies in the band, and its size is rough", "VASP supplied the band edges' small steps from the k-mesh to the true extrema, and the spin–orbit shift"], "electron_barrier_eV": 4.47, "hole_barrier_eV": 0.82, "hse06_band_gap_eV": 5.3, "interface_energy_J_per_m2": 3.73, "interface_energy_with_no_reservoir_J_per_m2": 3.94, "values_are": "means over the cells", "cells_without_a_result": 0, "barrier_standard_error_eV": 0.08, "barrier_standard_error_is": "from the 0.14 eV by which such a contact's cells usually scatter", "chemical_potentials_against_the_elements_eV": {"C": 0.0, "Sc": -1.49, "B": -0.12}, "cells": [{"contact_face": "(100)", "contact_strains_percent": [2.1, -3.8], "area_angstrom2": 53.8, "formula": "C168B81Sc8", "electron_barrier_eV": 4.35, "hole_barrier_eV": 0.95, "interface_energy_J_per_m2": 3.91, "rough_electron_barriers_at_the_semiconductors_upper_and_lower_faces_from_the_field_in_its_middle_eV": [4.28, 4.42], "k_mesh": [4, 4, 1], "largest_force_eV_per_angstrom": 0.224, "relaxation_settled": true, "thickest_mixed_layer_angstrom": 0.0, "contact_atoms": 89, "contact_atoms_over_3.6_angstrom_from_the_semiconductors": 52, "structure_from_the_learned_potential": {"lattice_angstrom": [[0.0, 7.121, 0.0], [-7.553, 0.0, 0.0], [1.167, 1.833, 30.762]], "species": ["B", "B", "B", "B", "B", "B", "B", "B", "B", "B", "B", "B", "B", "B", "B", "B", "Sc", "Sc", "B", "B", "B", "B", "B", "B", "B", "B", "B", "C", "C", "C", "C", "C", "C", "C", "C", "C", "C", "C", "C", "C", "C", "C", "C", "C", "C", "C", "C", "C", "C", "C", "C", "C", "C", "C", "C", "C", "C", "C", "C", "C", "C", "C", "C", "C", "C", "C", "C", "C", "C", "C", "C", "C", "C", "C", "C", "C", "C", "C", "C", "C", "C", "C", "C", "C", "C", "C", "C", "C", "C", "C", "C", "C", "C", "C", "C", "C", "C", "C", "C", "C", "C", "C", "C", "C", "C", "C", "C", "C", "C", "C", "C", "C", "C", "C", "C", "C", "C", "C", "C", "C", "C", "C", "C", "C", "C", "C", "C", "C", "C", "C", "C", "C", "C", "C", "C", "C", "C", "C", "C", "C", "C", "C", "C", "C", "C", "C", "C", "C", "C", "C", "C", "C", "C", "C", "C", "C", "C", "C", "C", "C", "C", "C", "C", "C", "C", "C", "C", "C", "C", "C", "C", "C", "C", "C", "C", "C", "C", "C", "C", "C", "C", "C", "C", "C", "C", "C", "C", "C", "C", "C", "C", "C", "C", "C", "C", "B", "B", "B", "B", "B", "B", "B", "B", "Sc", "Sc", "B", "B", "B", "B", "B", "B", "B", "B", "B", "B", "B", "B", "B", "B", "B", "B", "Sc", "Sc", "B", "B", "B", "B", "B", "B", "B", "B", "B", "B", "B", "B", "B", "B", "B", "B", "B", "B", "B", "B", "B", "B", "B", "B", "Sc", "Sc", "B", "B", "B", "B", "B", "B", "B", "B"], "cartesian_positions_angstrom": [[-0.533, 5.693, -11.054], [-1.77, 7.009, -11.066], [-4.295, 2.182, -11.076], [-5.569, 0.896, -11.031], [-5.538, 3.468, -11.02], [-1.793, 4.404, -11.055], [-6.766, 2.181, -11.02], [-2.954, 5.757, -10.912], [-1.84, 1.025, -9.775], [-5.61, 6.812, -9.798], [-6.914, 5.693, -9.775], [-5.452, 4.626, -9.729], [-1.736, 3.223, -9.761], [-3.199, 2.147, -9.736], [-0.364, 2.172, -9.757], [-4.129, 5.784, -9.651], [-1.561, 5.542, -8.928], [-5.543, 2.238, -8.938], [-0.603, 0.904, -8.655], [-6.989, 6.902, -8.447], [-6.591, 4.565, -8.434], [-2.875, 3.305, -8.434], [-0.226, 3.336, -8.408], [-3.96, 4.604, -8.396], [-4.838, 7.053, -8.347], [-3.629, 1.137, -8.309], [-2.101, 0.493, -7.967], [-3.788, 5.377, -6.961], [-6.266, 5.299, -6.963], [-0.078, 2.605, -6.966], [-5.015, 6.236, -6.958], [-7.464, 6.192, -6.95], [-2.561, 2.693, -6.935], [-2.432, 6.252, -6.924], [-1.345, 1.72, -6.908], [-3.806, 1.85, -6.857], [-1.204, 5.386, -6.834], [-6.306, 1.876, -6.805], [-5.076, 2.621, -6.777], [-2.518, 3.589, -5.688], [-6.292, 4.444, -5.693], [-3.761, 4.481, -5.692], [-7.538, 7.128, -5.693], [-1.247, 4.447, -5.677], [-0.012, 3.557, -5.693], [-6.3, 0.875, -5.673], [-5.042, 7.114, -5.684], [-3.781, 0.867, -5.676], [-1.271, 0.871, -5.653], [-5.032, 3.613, -5.664], [-2.514, 7.124, -5.644], [-6.302, 5.34, -4.424], [-2.518, 2.674, -4.423], [-1.258, 1.784, -4.404], [-3.764, 5.345, -4.411], [0.002, 6.23, -4.417], [-5.036, 6.218, -4.417], [-6.292, 1.782, -4.405], [-3.782, 1.78, -4.415], [0.001, 2.67, -4.423], [-1.258, 5.343, -4.401], [-2.518, 6.228, -4.412], [-5.039, 2.683, -4.406], [0.0, 0.0, -3.147], [-1.259, 4.451, -3.147], [0.0, 3.561, -3.147], [-1.259, 0.89, -3.147], [-5.036, 0.0, -3.147], [-6.294, 4.451, -3.147], [-5.036, 3.561, -3.147], [-6.294, 0.89, -3.147], [-2.518, 0.0, -3.147], [-3.777, 4.451, -3.147], [-2.518, 3.561, -3.147], [-3.777, 0.89, -3.147], [-6.294, 1.78, -1.888], [0.0, 6.231, -1.888], [-6.294, 5.341, -1.888], [0.0, 2.67, -1.888], [-3.777, 1.78, -1.888], [-5.036, 6.231, -1.888], [-3.777, 5.341, -1.888], [-5.036, 2.67, -1.888], [-1.259, 1.78, -1.888], [-2.518, 6.231, -1.888], [-1.259, 5.341, -1.888], [-2.518, 2.67, -1.888], [-5.036, 3.561, -0.629], [-6.294, 0.89, -0.629], [-5.036, 0.0, -0.629], [-6.294, 4.451, -0.629], [-2.518, 3.561, -0.629], [-3.777, 0.89, -0.629], [-2.518, 0.0, -0.629], [-3.777, 4.451, -0.629], [0.0, 3.561, -0.629], [-1.259, 0.89, -0.629], [0.0, 0.0, -0.629], [-1.259, 4.451, -0.629], [-3.777, 5.341, 0.629], [-5.036, 2.67, 0.629], [-3.777, 1.78, 0.629], [-5.036, 6.231, 0.629], [-1.259, 5.341, 0.629], [-2.518, 2.67, 0.629], [-1.259, 1.78, 0.629], [-2.518, 6.231, 0.629], [-6.294, 5.341, 0.629], [-7.553, 2.67, 0.629], [-6.294, 1.78, 0.629], [-7.553, 6.231, 0.629], [-2.518, 0.0, 1.888], [-3.777, 4.451, 1.888], [-2.518, 3.561, 1.888], [-3.777, 0.89, 1.888], [0.0, 0.0, 1.888], [-1.259, 4.451, 1.888], [0.0, 3.561, 1.888], [-1.259, 0.89, 1.888], [-5.036, 0.0, 1.888], [-6.294, 4.451, 1.888], [-5.036, 3.561, 1.888], [-6.294, 0.89, 1.888], [-1.259, 1.78, 3.147], [-2.518, 6.231, 3.147], [-1.259, 5.341, 3.147], [-2.518, 2.67, 3.147], [-6.294, 1.78, 3.147], [-7.553, 6.231, 3.147], [-6.294, 5.341, 3.147], [-7.553, 2.67, 3.147], [-3.777, 1.78, 3.147], [-5.036, 6.231, 3.147], [-3.777, 5.341, 3.147], [-5.036, 2.67, 3.147], [-0.002, 3.557, 4.414], [-5.033, 0.001, 4.403], [-2.516, -0.002, 4.414], [-6.286, 0.894, 4.41], [-1.258, 4.45, 4.405], [-7.549, 0.012, 4.409], [-2.518, 3.562, 4.411], [-3.775, 0.888, 4.412], [-5.04, 3.56, 4.413], [-6.298, 4.45, 4.405], [-3.779, 4.448, 4.414], [-1.261, 0.889, 4.407], [-6.291, 1.788, 5.665], [-1.255, 5.338, 5.665], [-5.037, 6.232, 5.659], [-2.513, 6.23, 5.674], [-7.559, 2.661, 5.666], [-3.773, 1.779, 5.668], [-6.295, 5.338, 5.667], [-7.554, 6.235, 5.666], [-2.52, 2.672, 5.667], [-5.028, 2.674, 5.678], [-3.777, 5.345, 5.67], [-1.267, 1.774, 5.668], [-1.261, 4.442, 6.912], [-3.779, 0.886, 6.917], [-5.038, 7.115, 6.914], [-7.55, 3.556, 6.91], [-6.29, 0.898, 6.923], [-2.522, -0.007, 6.933], [-6.295, 4.452, 6.927], [-2.519, 3.551, 6.927], [-5.031, 3.564, 6.944], [-3.771, 4.457, 6.936], [0.005, -0.004, 6.941], [-1.258, 0.886, 6.936], [-6.298, 1.797, 8.184], [-3.772, 1.8, 8.178], [-5.041, 6.212, 8.18], [-7.548, 2.655, 8.178], [-1.27, 5.352, 8.176], [-2.518, 6.212, 8.186], [-2.518, 2.653, 8.183], [-6.291, 5.353, 8.184], [-3.783, 5.344, 8.209], [-5.033, 2.668, 8.21], [-0.007, 6.22, 8.208], [-1.252, 1.782, 8.207], [-5.044, 0.092, 9.312], [-3.78, 0.805, 9.313], [-7.54, 3.64, 9.321], [-1.249, 4.354, 9.311], [-6.348, 0.889, 9.426], [-2.556, 3.565, 9.42], [-2.479, 7.126, 9.424], [-6.24, 4.445, 9.429], [-3.771, 4.452, 9.468], [-7.551, 7.104, 9.475], [-5.036, 3.539, 9.484], [-1.263, 0.898, 9.472], [-6.588, 1.617, 10.893], [-2.798, 2.836, 10.885], [-2.248, 6.39, 10.887], [-3.422, 5.166, 10.916], [-6.009, 5.175, 10.901], [-7.184, 6.4, 10.926], [-1.629, 1.603, 10.92], [-5.411, 2.843, 10.933], [-0.614, 3.993, 11.428], [-4.421, 0.441, 11.421], [-3.013, 4.002, 12.193], [-6.798, 0.446, 12.198], [-2.021, 0.437, 12.193], [-5.793, 4.0, 12.213], [-4.343, 2.889, 12.276], [-0.689, 6.446, 12.276], [-4.468, 5.112, 12.275], [-0.573, 1.556, 12.276], [-1.893, 4.014, 13.477], [-5.671, 0.428, 13.47], [-4.416, 6.305, 13.568], [-0.641, 5.26, 13.575], [-4.414, 1.702, 13.571], [-0.632, 2.749, 13.569], [-3.144, 0.457, 13.471], [-6.919, 3.992, 13.493], [-4.436, 4.001, 14.531], [-0.651, 0.445, 14.546], [-6.875, 5.178, 14.769], [-3.09, 1.608, 14.763], [-6.878, 2.825, 14.784], [-3.092, 6.397, 14.75], [-1.956, 2.859, 14.783], [-5.742, 6.424, 14.779], [-1.962, 5.142, 14.789], [-5.742, 1.575, 14.773], [-7.125, 4.009, 16.151], [-3.356, 0.44, 16.126], [-0.63, 5.376, 15.888], [-4.404, 1.819, 15.862], [-0.63, 2.639, 15.91], [-4.4, 6.182, 15.859], [-1.662, 4.007, 16.193], [-5.427, 0.437, 16.173], [-2.052, 0.438, 17.218], [-5.83, 4.005, 17.286], [-0.614, 6.592, 17.086], [-4.385, 3.044, 17.062], [-0.609, 1.419, 17.104], [-4.385, 4.956, 17.059], [-6.708, 0.436, 17.34], [-2.931, 4.003, 17.392], [-4.39, 0.447, 18.684], [-0.604, 3.976, 18.627], [-6.915, 1.704, 18.484], [-3.216, 5.321, 18.463], [-6.949, 6.272, 18.468], [-3.205, 2.696, 18.484], [-1.927, 6.419, 18.508], [-5.612, 2.767, 18.473], [-1.925, 1.582, 18.489], [-5.602, 5.253, 18.477]]}, "structure_relaxed_in_r2scan": {"lattice_angstrom": [[0.0, 7.121, 0.0], [-7.553, 0.0, 0.0], [1.205, 1.803, 30.779]], "species": ["B", "B", "B", "B", "B", "B", "B", "B", "B", "B", "B", "B", "B", "B", "B", "B", "Sc", "Sc", "B", "B", "B", "B", "B", "B", "B", "B", "B", "C", "C", "C", "C", "C", "C", "C", "C", "C", "C", "C", "C", "C", "C", "C", "C", "C", "C", "C", "C", "C", "C", "C", "C", "C", "C", "C", "C", "C", "C", "C", "C", "C", "C", "C", "C", "C", "C", "C", "C", "C", "C", "C", "C", "C", "C", "C", "C", "C", "C", "C", "C", "C", "C", "C", "C", "C", "C", "C", "C", "C", "C", "C", "C", "C", "C", "C", "C", "C", "C", "C", "C", "C", "C", "C", "C", "C", "C", "C", "C", "C", "C", "C", "C", "C", "C", "C", "C", "C", "C", "C", "C", "C", "C", "C", "C", "C", "C", "C", "C", "C", "C", "C", "C", "C", "C", "C", "C", "C", "C", "C", "C", "C", "C", "C", "C", "C", "C", "C", "C", "C", "C", "C", "C", "C", "C", "C", "C", "C", "C", "C", "C", "C", "C", "C", "C", "C", "C", "C", "C", "C", "C", "C", "C", "C", "C", "C", "C", "C", "C", "C", "C", "C", "C", "C", "C", "C", "C", "C", "C", "C", "C", "C", "C", "C", "C", "C", "C", "B", "B", "B", "B", "B", "B", "B", "B", "Sc", "Sc", "B", "B", "B", "B", "B", "B", "B", "B", "B", "B", "B", "B", "B", "B", "B", "B", "Sc", "Sc", "B", "B", "B", "B", "B", "B", "B", "B", "B", "B", "B", "B", "B", "B", "B", "B", "B", "B", "B", "B", "B", "B", "B", "B", "Sc", "Sc", "B", "B", "B", "B", "B", "B", "B", "B"], "cartesian_positions_angstrom": [[-0.548, 5.708, -11.125], [-1.837, 6.996, -11.026], [-4.377, 2.232, -11.057], [-5.616, 0.919, -11.08], [-5.608, 3.493, -11.054], [-1.845, 4.467, -11.042], [-6.814, 2.198, -10.975], [-3.053, 5.77, -10.929], [-1.986, 0.975, -9.691], [-5.702, 6.884, -9.802], [-6.949, 5.714, -9.813], [-5.49, 4.59, -9.698], [-1.758, 3.317, -9.737], [-3.249, 2.226, -9.748], [-0.454, 2.19, -9.761], [-4.224, 5.802, -9.672], [-1.609, 5.613, -8.934], [-5.656, 2.204, -8.954], [-0.664, 0.904, -8.66], [-7.01, 6.94, -8.457], [-6.629, 4.57, -8.443], [-2.806, 3.373, -8.386], [-0.3, 3.398, -8.397], [-3.92, 4.624, -8.397], [-4.908, 7.055, -8.352], [-3.644, 1.091, -8.387], [-2.138, 0.481, -7.92], [-3.789, 5.39, -6.972], [-6.278, 5.295, -6.959], [-0.09, 2.615, -6.961], [-5.037, 6.236, -6.958], [-7.466, 6.191, -6.955], [-2.563, 2.68, -6.915], [-2.447, 6.275, -6.913], [-1.348, 1.713, -6.899], [-3.799, 1.814, -6.855], [-1.208, 5.416, -6.801], [-6.319, 1.865, -6.784], [-5.07, 2.585, -6.772], [-2.515, 3.587, -5.685], [-6.299, 4.433, -5.699], [-3.764, 4.478, -5.696], [-7.548, 7.119, -5.676], [-1.249, 4.458, -5.678], [-0.023, 3.556, -5.68], [-6.306, 0.862, -5.679], [-5.047, 7.113, -5.684], [-3.785, 0.866, -5.658], [-1.268, 0.874, -5.64], [-5.033, 3.606, -5.684], [-2.516, 7.123, -5.615], [-6.298, 5.332, -4.42], [-2.52, 2.68, -4.413], [-1.261, 1.78, -4.401], [-3.781, 5.342, -4.412], [0.001, 6.223, -4.412], [-5.041, 6.228, -4.416], [-6.296, 1.784, -4.403], [-3.781, 1.781, -4.405], [-0.004, 2.669, -4.414], [-1.255, 5.341, -4.389], [-2.52, 6.218, -4.394], [-5.034, 2.673, -4.406], [0.0, 0.0, -3.147], [-1.259, 4.451, -3.147], [0.0, 3.561, -3.147], [-1.259, 0.89, -3.147], [-5.036, 0.0, -3.147], [-6.294, 4.451, -3.147], [-5.036, 3.561, -3.147], [-6.294, 0.89, -3.147], [-2.518, 0.0, -3.147], [-3.777, 4.451, -3.147], [-2.518, 3.561, -3.147], [-3.777, 0.89, -3.147], [-6.294, 1.78, -1.888], [0.0, 6.231, -1.888], [-6.294, 5.341, -1.888], [0.0, 2.67, -1.888], [-3.777, 1.78, -1.888], [-5.036, 6.231, -1.888], [-3.777, 5.341, -1.888], [-5.036, 2.67, -1.888], [-1.259, 1.78, -1.888], [-2.518, 6.231, -1.888], [-1.259, 5.341, -1.888], [-2.518, 2.67, -1.888], [-5.036, 3.561, -0.629], [-6.294, 0.89, -0.629], [-5.036, 0.0, -0.629], [-6.294, 4.451, -0.629], [-2.518, 3.561, -0.629], [-3.777, 0.89, -0.629], [-2.518, 0.0, -0.629], [-3.777, 4.451, -0.629], [0.0, 3.561, -0.629], [-1.259, 0.89, -0.629], [0.0, 0.0, -0.629], [-1.259, 4.451, -0.629], [-3.777, 5.341, 0.629], [-5.036, 2.67, 0.629], [-3.777, 1.78, 0.629], [-5.036, 6.231, 0.629], [-1.259, 5.341, 0.629], [-2.518, 2.67, 0.629], [-1.259, 1.78, 0.629], [-2.518, 6.231, 0.629], [-6.294, 5.341, 0.629], [-7.553, 2.67, 0.629], [-6.294, 1.78, 0.629], [-7.553, 6.231, 0.629], [-2.518, 0.0, 1.888], [-3.777, 4.451, 1.888], [-2.518, 3.561, 1.888], [-3.777, 0.89, 1.888], [0.0, 0.0, 1.888], [-1.259, 4.451, 1.888], [0.0, 3.561, 1.888], [-1.259, 0.89, 1.888], [-5.036, 0.0, 1.888], [-6.294, 4.451, 1.888], [-5.036, 3.561, 1.888], [-6.294, 0.89, 1.888], [-1.259, 1.78, 3.147], [-2.518, 6.231, 3.147], [-1.259, 5.341, 3.147], [-2.518, 2.67, 3.147], [-6.294, 1.78, 3.147], [-7.553, 6.231, 3.147], [-6.294, 5.341, 3.147], [-7.553, 2.67, 3.147], [-3.777, 1.78, 3.147], [-5.036, 6.231, 3.147], [-3.777, 5.341, 3.147], [-5.036, 2.67, 3.147], [0.0, 3.564, 4.402], [-5.035, 0.002, 4.404], [-2.517, 0.002, 4.406], [-6.294, 0.893, 4.408], [-1.259, 4.451, 4.404], [-7.551, 0.001, 4.407], [-2.517, 3.562, 4.405], [-3.776, 0.89, 4.405], [-5.035, 3.563, 4.407], [-6.294, 4.453, 4.409], [-3.776, 4.451, 4.408], [-1.257, 0.89, 4.408], [-6.294, 1.781, 5.668], [-1.258, 5.342, 5.663], [-5.035, 6.231, 5.662], [-2.516, 6.231, 5.663], [-7.551, 2.671, 5.661], [-3.774, 1.784, 5.663], [-6.293, 5.344, 5.667], [-7.554, 6.231, 5.667], [-2.518, 2.674, 5.665], [-5.035, 2.671, 5.668], [-3.775, 5.342, 5.669], [-1.258, 1.782, 5.669], [-1.258, 4.443, 6.91], [-3.774, 0.883, 6.909], [-5.036, 7.127, 6.912], [-7.549, 3.566, 6.912], [-6.295, 0.887, 6.927], [-2.516, -0.0, 6.926], [-6.292, 4.45, 6.928], [-2.517, 3.562, 6.931], [-5.033, 3.559, 6.934], [-3.779, 4.451, 6.933], [-0.002, -0.002, 6.931], [-1.255, 0.89, 6.933], [-6.292, 1.791, 8.181], [-3.764, 1.796, 8.187], [-5.043, 6.212, 8.185], [-7.543, 2.653, 8.185], [-1.266, 5.356, 8.186], [-2.517, 6.218, 8.182], [-2.515, 2.661, 8.186], [-6.297, 5.353, 8.184], [-3.78, 5.346, 8.203], [-5.029, 2.662, 8.203], [-0.005, 6.227, 8.202], [-1.254, 1.786, 8.202], [-5.038, 0.086, 9.299], [-3.763, 0.801, 9.293], [-7.549, 3.644, 9.3], [-1.27, 4.367, 9.302], [-6.337, 0.884, 9.434], [-2.563, 3.567, 9.442], [-2.469, 7.128, 9.437], [-6.253, 4.444, 9.44], [-3.775, 4.464, 9.467], [-7.547, 7.107, 9.462], [-5.038, 3.55, 9.463], [-1.256, 0.902, 9.462], [-6.599, 1.664, 10.882], [-2.797, 2.796, 10.887], [-2.239, 6.358, 10.886], [-3.462, 5.2, 10.906], [-5.988, 5.221, 10.895], [-7.217, 6.38, 10.9], [-1.575, 1.634, 10.894], [-5.371, 2.818, 10.909], [-0.6, 3.999, 11.416], [-4.428, 0.439, 11.419], [-3.07, 4.009, 12.199], [-6.853, 0.435, 12.197], [-1.963, 0.454, 12.198], [-5.738, 3.997, 12.219], [-4.296, 2.793, 12.221], [-0.741, 6.344, 12.205], [-4.517, 5.212, 12.23], [-0.516, 1.659, 12.21], [-1.94, 4.02, 13.482], [-5.706, 0.424, 13.464], [-4.414, 6.355, 13.545], [-0.638, 5.197, 13.507], [-4.401, 1.648, 13.537], [-0.622, 2.812, 13.505], [-3.089, 0.465, 13.486], [-6.852, 3.982, 13.522], [-4.41, 4.005, 14.411], [-0.641, 0.443, 14.385], [-6.909, 5.233, 14.762], [-3.096, 1.618, 14.772], [-6.916, 2.768, 14.767], [-3.09, 6.395, 14.762], [-1.918, 2.853, 14.781], [-5.739, 6.474, 14.795], [-1.921, 5.152, 14.78], [-5.738, 1.531, 14.792], [-7.144, 3.999, 16.116], [-3.392, 0.448, 16.162], [-0.613, 5.4, 15.93], [-4.4, 1.841, 15.9], [-0.623, 2.607, 15.941], [-4.383, 6.164, 15.889], [-1.62, 4.009, 16.205], [-5.378, 0.437, 16.246], [-2.068, 0.442, 17.253], [-5.831, 4.002, 17.192], [-0.623, 6.624, 17.09], [-4.383, 3.065, 17.068], [-0.614, 1.38, 17.103], [-4.387, 4.941, 17.06], [-6.682, 0.436, 17.437], [-2.912, 4.004, 17.364], [-4.341, 0.43, 18.823], [-0.646, 3.988, 18.825], [-6.992, 1.762, 18.515], [-3.215, 5.305, 18.479], [-7.011, 6.213, 18.476], [-3.172, 2.72, 18.501], [-1.907, 6.387, 18.509], [-5.702, 2.87, 18.473], [-1.883, 1.611, 18.506], [-5.695, 5.142, 18.473]]}}, {"contact_face": "(110)", "contact_strains_percent": [-3.8, -3.8], "area_angstrom2": 35.9, "formula": "C111B58Sc5", "electron_barrier_eV": 4.62, "hole_barrier_eV": 0.68, "interface_energy_J_per_m2": 3.39, "rough_electron_barriers_at_the_semiconductors_upper_and_lower_faces_from_the_field_in_its_middle_eV": [4.68, 4.56], "k_mesh": [6, 4, 1], "largest_force_eV_per_angstrom": 0.223, "relaxation_settled": true, "thickest_mixed_layer_angstrom": 0.3, "contact_atoms": 63, "contact_atoms_over_3.6_angstrom_from_the_semiconductors": 38, "structure_from_the_learned_potential": {"lattice_angstrom": [[5.035, 0.0, 0.0], [0.0, 7.121, 0.0], [-0.27, 1.28, 30.922]], "species": ["B", "B", "B", "B", "B", "B", "B", "B", "B", "B", "Sc", "B", "B", "B", "B", "C", "C", "C", "C", "C", "C", "C", "B", "C", "C", "C", "C", "C", "C", "C", "C", "C", "C", "C", "C", "C", "C", "C", "C", "C", "C", "C", "C", "C", "C", "C", "C", "C", "C", "C", "C", "C", "C", "C", "C", "C", "C", "C", "C", "C", "C", "C", "C", "C", "C", "C", "C", "C", "C", "C", "C", "C", "C", "C", "C", "C", "C", "C", "C", "C", "C", "C", "C", "C", "C", "C", "C", "C", "C", "C", "C", "C", "C", "C", "C", "C", "C", "C", "C", "C", "C", "C", "C", "C", "C", "C", "C", "C", "C", "C", "C", "C", "C", "C", "C", "C", "C", "C", "C", "C", "C", "C", "C", "C", "C", "C", "C", "B", "B", "B", "B", "B", "Sc", "B", "B", "B", "B", "B", "B", "B", "B", "B", "B", "B", "B", "Sc", "B", "B", "B", "B", "B", "B", "B", "B", "B", "B", "B", "B", "Sc", "B", "B", "B", "B", "B", "B", "B", "B", "B", "B", "B", "B", "Sc", "B", "B"], "cartesian_positions_angstrom": [[2.501, 4.512, -13.314], [4.208, 6.683, -13.036], [0.845, 6.679, -13.013], [0.839, 2.286, -12.935], [4.203, 2.278, -12.943], [3.415, 5.444, -12.256], [1.623, 5.441, -12.235], [3.415, 3.586, -12.187], [1.619, 3.584, -12.17], [0.008, 0.874, -12.166], [2.524, 0.593, -11.235], [4.115, 4.482, -10.834], [0.915, 4.472, -10.823], [2.528, 3.453, -10.74], [5.04, 0.651, -10.402], [2.526, 2.446, -9.577], [3.779, 5.408, -9.499], [1.249, 5.408, -9.499], [1.228, 1.662, -9.475], [3.818, 1.658, -9.468], [2.515, 6.209, -9.445], [-0.004, 6.326, -9.454], [0.005, 2.628, -9.412], [2.51, 3.543, -8.214], [3.77, 4.454, -8.218], [1.254, 4.457, -8.216], [2.517, 7.09, -8.186], [5.031, 3.609, -8.183], [3.786, 0.855, -8.159], [1.25, 0.858, -8.165], [0.001, 7.088, -8.141], [2.516, 2.667, -6.938], [1.267, 5.325, -6.923], [3.774, 1.784, -6.93], [-0.001, 2.678, -6.924], [3.764, 5.326, -6.924], [1.259, 1.78, -6.928], [2.515, 6.219, -6.914], [-0.001, 6.209, -6.914], [3.772, 4.432, -5.667], [1.256, 4.432, -5.665], [1.261, 0.893, -5.658], [2.515, 3.552, -5.668], [3.783, 0.899, -5.661], [-0.004, 3.552, -5.658], [2.524, 0.001, -5.664], [0.002, -0.008, -5.663], [3.778, 5.334, -4.411], [1.264, 1.779, -4.4], [1.263, 5.334, -4.41], [0.005, 2.663, -4.4], [3.78, 1.781, -4.4], [2.521, 2.665, -4.401], [5.038, 6.227, -4.404], [2.52, 6.228, -4.404], [0.0, 0.0, -3.147], [3.777, 4.451, -3.147], [0.0, 3.561, -3.147], [3.777, 0.89, -3.147], [2.518, 0.0, -3.147], [1.259, 4.451, -3.147], [2.518, 3.561, -3.147], [1.259, 0.89, -3.147], [1.259, 1.78, -1.888], [0.0, 6.231, -1.888], [1.259, 5.341, -1.888], [0.0, 2.67, -1.888], [3.777, 1.78, -1.888], [2.518, 6.231, -1.888], [3.777, 5.341, -1.888], [2.518, 2.67, -1.888], [2.518, 3.561, -0.629], [1.259, 0.89, -0.629], [2.518, 0.0, -0.629], [1.259, 4.451, -0.629], [0.0, 3.561, -0.629], [3.777, 0.89, -0.629], [0.0, 0.0, -0.629], [3.777, 4.451, -0.629], [3.777, 5.341, 0.629], [2.518, 2.67, 0.629], [3.777, 1.78, 0.629], [2.518, 6.231, 0.629], [1.259, 5.341, 0.629], [0.0, 2.67, 0.629], [1.259, 1.78, 0.629], [0.0, 6.231, 0.629], [0.0, 0.0, 1.888], [3.777, 4.451, 1.888], [0.0, 3.561, 1.888], [3.777, 0.89, 1.888], [2.518, 0.0, 1.888], [1.259, 4.451, 1.888], [2.518, 3.561, 1.888], [1.259, 0.89, 1.888], [1.259, 1.78, 3.147], [0.0, 6.231, 3.147], [1.259, 5.341, 3.147], [0.0, 2.67, 3.147], [3.777, 1.78, 3.147], [2.518, 6.231, 3.147], [3.777, 5.341, 3.147], [2.518, 2.67, 3.147], [5.048, 3.597, 4.392], [2.531, 3.566, 4.388], [1.257, 0.878, 4.402], [3.788, 0.876, 4.405], [1.284, 4.468, 4.401], [3.778, 4.463, 4.423], [5.037, 7.095, 4.423], [2.525, 7.111, 4.433], [5.032, 2.701, 5.604], [1.252, 1.81, 5.614], [3.813, 1.8, 5.61], [2.52, 2.638, 5.611], [1.249, 5.323, 5.712], [0.003, 6.21, 5.732], [2.526, 6.245, 5.74], [3.765, 5.338, 5.744], [2.468, 3.445, 6.833], [1.278, 1.02, 6.885], [1.223, 4.298, 6.931], [4.968, 3.461, 6.937], [3.891, 1.031, 6.933], [0.087, 0.079, 6.957], [3.683, 4.309, 6.982], [2.589, 0.217, 7.033], [4.786, 2.183, 7.945], [1.455, 5.111, 8.246], [0.441, 6.476, 8.333], [3.186, 4.91, 8.374], [2.554, 6.55, 8.38], [2.324, 2.069, 8.756], [4.106, 5.917, 9.286], [0.664, 5.621, 9.698], [4.666, 2.22, 9.741], [1.718, 4.316, 9.782], [1.499, 7.127, 9.802], [3.126, 6.966, 10.063], [3.335, 4.644, 10.103], [0.811, 3.109, 10.604], [0.699, 1.24, 10.667], [3.944, 1.043, 10.855], [2.051, 5.746, 10.84], [4.127, 3.487, 10.958], [4.591, 5.823, 11.907], [1.421, 2.204, 11.907], [3.048, 2.243, 11.751], [2.218, 5.778, 12.527], [3.875, 1.041, 12.624], [0.465, 3.571, 12.381], [3.864, 3.399, 12.663], [0.507, 0.894, 12.479], [4.917, 2.233, 13.421], [3.043, 6.995, 13.475], [1.265, 4.678, 13.401], [3.028, 4.564, 13.496], [1.285, 6.874, 13.424], [2.307, 2.201, 14.298], [3.868, 5.778, 14.483], [0.485, 5.772, 14.508], [4.834, 2.227, 15.144], [1.375, 4.447, 15.174], [3.062, 7.1, 15.228], [1.37, 7.088, 15.189], [3.069, 4.454, 15.242], [2.212, 5.77, 15.973], [0.636, 3.317, 16.177], [3.862, 1.158, 16.111], [0.633, 1.122, 16.149], [3.871, 3.288, 16.145], [4.737, 5.774, 16.876], [1.417, 2.215, 17.333], [3.086, 2.215, 17.318]]}, "structure_relaxed_in_r2scan": {"lattice_angstrom": [[5.035, 0.0, 0.0], [0.0, 7.121, 0.0], [-0.172, 1.257, 31.017]], "species": ["B", "B", "B", "B", "B", "B", "B", "B", "B", "B", "Sc", "B", "B", "B", "B", "C", "C", "C", "C", "C", "C", "C", "B", "C", "C", "C", "C", "C", "C", "C", "C", "C", "C", "C", "C", "C", "C", "C", "C", "C", "C", "C", "C", "C", "C", "C", "C", "C", "C", "C", "C", "C", "C", "C", "C", "C", "C", "C", "C", "C", "C", "C", "C", "C", "C", "C", "C", "C", "C", "C", "C", "C", "C", "C", "C", "C", "C", "C", "C", "C", "C", "C", "C", "C", "C", "C", "C", "C", "C", "C", "C", "C", "C", "C", "C", "C", "C", "C", "C", "C", "C", "C", "C", "C", "C", "C", "C", "C", "C", "C", "C", "C", "C", "C", "C", "C", "C", "C", "C", "C", "C", "C", "C", "C", "C", "C", "C", "B", "B", "B", "B", "B", "Sc", "B", "B", "B", "B", "B", "B", "B", "B", "B", "B", "B", "B", "Sc", "B", "B", "B", "B", "B", "B", "B", "B", "B", "B", "B", "B", "Sc", "B", "B", "B", "B", "B", "B", "B", "B", "B", "B", "B", "B", "Sc", "B", "B"], "cartesian_positions_angstrom": [[2.523, 4.576, -13.364], [4.167, 6.761, -13.113], [0.79, 6.712, -13.061], [0.796, 2.358, -12.957], [4.172, 2.323, -13.031], [3.404, 5.51, -12.311], [1.612, 5.488, -12.307], [3.413, 3.636, -12.215], [1.617, 3.639, -12.196], [0.03, 0.933, -12.198], [2.49, 0.573, -11.201], [4.121, 4.597, -10.903], [0.927, 4.596, -10.892], [2.529, 3.522, -10.755], [5.028, 0.699, -10.415], [2.526, 2.513, -9.577], [3.787, 5.424, -9.479], [1.258, 5.423, -9.479], [1.243, 1.663, -9.465], [3.807, 1.658, -9.471], [2.522, 6.234, -9.44], [0.005, 6.364, -9.445], [0.007, 2.549, -9.322], [2.525, 3.56, -8.234], [3.787, 4.468, -8.224], [1.259, 4.464, -8.225], [2.523, 7.104, -8.164], [5.039, 3.613, -8.198], [3.78, 0.859, -8.151], [1.266, 0.859, -8.149], [0.005, 7.114, -8.124], [2.524, 2.678, -6.953], [1.276, 5.333, -6.927], [3.779, 1.785, -6.929], [0.007, 2.673, -6.927], [3.773, 5.336, -6.924], [1.27, 1.785, -6.926], [2.524, 6.221, -6.91], [0.008, 6.211, -6.913], [3.783, 4.443, -5.67], [1.268, 4.443, -5.671], [1.261, 0.889, -5.664], [2.526, 3.556, -5.672], [3.785, 0.892, -5.666], [0.008, 3.558, -5.667], [2.524, 0.005, -5.662], [0.004, -0.011, -5.658], [3.776, 5.338, -4.408], [1.26, 1.776, -4.408], [1.262, 5.337, -4.409], [0.003, 2.669, -4.406], [3.781, 1.777, -4.408], [2.52, 2.666, -4.407], [5.037, 6.227, -4.401], [2.519, 6.231, -4.408], [0.0, 0.0, -3.147], [3.777, 4.451, -3.147], [0.0, 3.561, -3.147], [3.777, 0.89, -3.147], [2.518, 0.0, -3.147], [1.259, 4.451, -3.147], [2.518, 3.561, -3.147], [1.259, 0.89, -3.147], [1.259, 1.78, -1.888], [0.0, 6.231, -1.888], [1.259, 5.341, -1.888], [0.0, 2.67, -1.888], [3.777, 1.78, -1.888], [2.518, 6.231, -1.888], [3.777, 5.341, -1.888], [2.518, 2.67, -1.888], [2.518, 3.561, -0.629], [1.259, 0.89, -0.629], [2.518, 0.0, -0.629], [1.259, 4.451, -0.629], [0.0, 3.561, -0.629], [3.777, 0.89, -0.629], [0.0, 0.0, -0.629], [3.777, 4.451, -0.629], [3.777, 5.341, 0.629], [2.518, 2.67, 0.629], [3.777, 1.78, 0.629], [2.518, 6.231, 0.629], [1.259, 5.341, 0.629], [0.0, 2.67, 0.629], [1.259, 1.78, 0.629], [0.0, 6.231, 0.629], [0.0, 0.0, 1.888], [3.777, 4.451, 1.888], [0.0, 3.561, 1.888], [3.777, 0.89, 1.888], [2.518, 0.0, 1.888], [1.259, 4.451, 1.888], [2.518, 3.561, 1.888], [1.259, 0.89, 1.888], [1.259, 1.78, 3.147], [0.0, 6.231, 3.147], [1.259, 5.341, 3.147], [0.0, 2.67, 3.147], [3.777, 1.78, 3.147], [2.518, 6.231, 3.147], [3.777, 5.341, 3.147], [2.518, 2.67, 3.147], [5.03, 3.584, 4.394], [2.52, 3.576, 4.385], [1.254, 0.871, 4.397], [3.781, 0.87, 4.403], [1.26, 4.466, 4.415], [3.771, 4.47, 4.424], [5.036, 7.099, 4.419], [2.518, 7.11, 4.428], [5.022, 2.683, 5.596], [1.253, 1.797, 5.604], [3.799, 1.786, 5.609], [2.511, 2.635, 5.597], [1.251, 5.331, 5.716], [0.008, 6.217, 5.735], [2.526, 6.249, 5.742], [3.766, 5.346, 5.742], [2.464, 3.459, 6.802], [1.266, 1.019, 6.881], [1.216, 4.296, 6.942], [4.97, 3.446, 6.922], [3.897, 1.032, 6.932], [0.076, 0.076, 6.961], [3.685, 4.3, 6.988], [2.588, 0.212, 7.028], [4.774, 2.184, 7.944], [1.449, 5.124, 8.247], [0.423, 6.498, 8.338], [3.19, 4.906, 8.383], [2.636, 6.536, 8.374], [2.273, 2.146, 8.807], [4.051, 5.951, 9.318], [0.632, 5.664, 9.674], [4.685, 2.249, 9.742], [1.681, 4.343, 9.818], [1.422, 7.17, 9.88], [3.061, 7.056, 10.059], [3.293, 4.627, 10.115], [0.769, 3.153, 10.672], [0.644, 1.266, 10.752], [3.861, 1.146, 10.858], [2.007, 5.783, 10.848], [4.067, 3.476, 10.988], [4.53, 5.864, 11.869], [1.344, 2.242, 12.01], [2.984, 2.28, 11.862], [2.192, 5.806, 12.534], [3.832, 1.042, 12.653], [0.408, 3.638, 12.424], [3.812, 3.466, 12.701], [0.46, 0.896, 12.538], [4.929, 2.273, 13.438], [2.978, 7.011, 13.498], [1.169, 4.803, 13.436], [2.963, 4.618, 13.518], [1.192, 6.814, 13.464], [2.264, 2.234, 14.302], [3.727, 5.81, 14.656], [0.336, 5.802, 14.569], [4.927, 2.277, 15.198], [1.27, 4.592, 15.315], [2.961, 7.229, 15.226], [1.281, 7.02, 15.297], [2.949, 4.389, 15.235], [2.427, 5.807, 16.011], [0.522, 3.465, 16.299], [3.788, 1.327, 16.096], [0.537, 1.061, 16.23], [3.778, 3.19, 16.12], [4.822, 5.821, 17.035], [1.402, 2.249, 17.38], [3.063, 2.254, 17.382]]}}, {"contact_face": "(100)", "contact_strains_percent": [2.1, -3.8], "area_angstrom2": 53.8, "formula": "C180B80Sc8", "electron_barrier_eV": 4.45, "hole_barrier_eV": 0.85, "interface_energy_J_per_m2": 3.89, "k_mesh": [6, 4, 1], "largest_force_eV_per_angstrom": 0.337, "relaxation_settled": true, "thickest_mixed_layer_angstrom": 0.0, "contact_atoms": 88, "contact_atoms_over_3.6_angstrom_from_the_semiconductors": 52, "structure_from_the_learned_potential": {"lattice_angstrom": [[5.035, 0.0, 0.0], [0.0, 10.682, 0.0], [-1.342, 2.708, 32.01]], "species": ["B", "B", "B", "B", "B", "B", "B", "B", "B", "B", "B", "B", "B", "B", "B", "B", "Sc", "Sc", "B", "B", "B", "B", "B", "B", "B", "B", "C", "C", "C", "C", "C", "C", "C", "C", "C", "C", "C", "C", "C", "C", "C", "C", "C", "C", "C", "C", "C", "C", "C", "C", "C", "C", "C", "C", "C", "C", "C", "C", "C", "C", "C", "C", "C", "C", "C", "C", "C", "C", "C", "C", "C", "C", "C", "C", "C", "C", "C", "C", "C", "C", "C", "C", "C", "C", "C", "C", "C", "C", "C", "C", "C", "C", "C", "C", "C", "C", "C", "C", "C", "C", "C", "C", "C", "C", "C", "C", "C", "C", "C", "C", "C", "C", "C", "C", "C", "C", "C", "C", "C", "C", "C", "C", "C", "C", "C", "C", "C", "C", "C", "C", "C", "C", "C", "C", "C", "C", "C", "C", "C", "C", "C", "C", "C", "C", "C", "C", "C", "C", "C", "C", "C", "C", "C", "C", "C", "C", "C", "C", "C", "C", "C", "C", "C", "C", "C", "C", "C", "C", "C", "C", "C", "C", "C", "C", "C", "C", "C", "C", "C", "C", "C", "C", "C", "C", "C", "C", "C", "C", "C", "C", "C", "C", "C", "C", "C", "C", "C", "C", "C", "C", "C", "C", "C", "C", "C", "C", "B", "B", "B", "B", "B", "B", "B", "B", "Sc", "Sc", "B", "B", "B", "B", "B", "B", "B", "B", "B", "B", "B", "B", "B", "B", "B", "B", "B", "B", "Sc", "Sc", "B", "B", "B", "B", "B", "B", "B", "B", "B", "B", "B", "B", "B", "B", "B", "B", "B", "B", "B", "B", "B", "B", "B", "B", "Sc", "Sc", "B", "B", "B", "B", "B", "B"], "cartesian_positions_angstrom": [[4.628, 6.595, -13.543], [4.819, 1.299, -13.562], [1.541, 1.355, -13.484], [1.521, 3.186, -13.544], [1.619, 8.538, -13.501], [1.334, 6.763, -13.5], [4.812, 3.12, -13.449], [4.915, 8.38, -13.485], [3.731, 5.748, -12.344], [2.52, 9.384, -12.311], [4.108, 0.414, -12.27], [2.24, 4.088, -12.273], [2.006, 5.852, -12.198], [2.28, 0.467, -12.167], [4.264, 9.311, -12.185], [4.083, 4.011, -12.126], [0.665, 2.232, -11.47], [0.615, 7.566, -11.237], [2.987, 6.736, -11.009], [3.322, 1.317, -10.997], [0.081, 10.43, -11.002], [1.176, 4.725, -11.019], [2.99, 3.155, -10.992], [3.293, 8.395, -11.005], [1.809, 0.379, -10.49], [4.508, 4.041, -10.447], [2.653, 6.123, -9.527], [3.64, 9.014, -9.524], [4.944, 9.783, -9.515], [1.346, 5.344, -9.517], [2.342, 9.886, -9.424], [3.952, 5.245, -9.416], [3.746, 1.776, -9.41], [2.54, 2.682, -9.409], [1.297, 1.777, -9.396], [5.0, 2.67, -9.395], [1.176, 8.946, -9.39], [0.08, 6.19, -9.4], [2.555, 7.094, -8.261], [3.746, 8.033, -8.263], [1.255, 7.988, -8.229], [-0.001, 7.13, -8.226], [1.287, 4.439, -8.205], [4.996, 0.009, -8.205], [3.743, 0.874, -8.185], [2.544, 3.583, -8.179], [1.222, 0.911, -8.143], [2.465, 0.022, -8.14], [0.026, 3.542, -8.14], [3.822, 4.43, -8.133], [2.531, 6.237, -6.958], [3.759, 8.895, -6.957], [5.02, 9.779, -6.949], [1.266, 5.354, -6.952], [1.25, 8.883, -6.927], [-0.003, 6.244, -6.923], [3.776, 1.779, -6.915], [2.522, 2.674, -6.916], [2.498, 9.786, -6.917], [3.788, 5.337, -6.909], [0.008, 2.671, -6.894], [1.251, 1.786, -6.892], [2.523, 7.12, -5.686], [1.258, 8.002, -5.669], [3.777, 8.011, -5.682], [5.029, 10.671, -5.668], [-0.0, 7.124, -5.671], [1.263, 4.458, -5.676], [3.771, 0.886, -5.663], [2.52, 3.565, -5.664], [2.514, -0.006, -5.656], [1.256, 0.885, -5.656], [-0.001, 3.566, -5.652], [3.776, 4.455, -5.645], [2.509, 6.24, -4.411], [1.252, 5.339, -4.408], [3.772, 8.898, -4.412], [5.033, 9.788, -4.404], [3.779, 1.78, -4.406], [1.256, 8.891, -4.408], [2.518, 2.674, -4.409], [-0.005, 6.24, -4.409], [2.511, 9.791, -4.405], [3.77, 5.345, -4.401], [5.039, 2.677, -4.397], [1.259, 1.774, -4.398], [0.0, 7.121, -3.147], [3.777, 4.451, -3.147], [0.0, 0.0, -3.147], [3.777, 8.011, -3.147], [0.0, 3.561, -3.147], [3.777, 0.89, -3.147], [2.518, 7.121, -3.147], [1.259, 4.451, -3.147], [2.518, 0.0, -3.147], [1.259, 8.011, -3.147], [2.518, 3.561, -3.147], [1.259, 0.89, -3.147], [1.259, 8.902, -1.888], [0.0, 6.231, -1.888], [1.259, 1.78, -1.888], [0.0, 9.792, -1.888], [1.259, 5.341, -1.888], [0.0, 2.67, -1.888], [3.777, 8.902, -1.888], [2.518, 6.231, -1.888], [3.777, 1.78, -1.888], [2.518, 9.792, -1.888], [3.777, 5.341, -1.888], [2.518, 2.67, -1.888], [2.518, 0.0, -0.629], [1.259, 8.011, -0.629], [2.518, 3.561, -0.629], [1.259, 0.89, -0.629], [2.518, 7.121, -0.629], [1.259, 4.451, -0.629], [0.0, 0.0, -0.629], [3.777, 8.011, -0.629], [0.0, 3.561, -0.629], [3.777, 0.89, -0.629], [0.0, 7.121, -0.629], [3.777, 4.451, -0.629], [3.777, 1.78, 0.629], [2.518, 9.792, 0.629], [3.777, 5.341, 0.629], [2.518, 2.67, 0.629], [3.777, 8.902, 0.629], [2.518, 6.231, 0.629], [1.259, 1.78, 0.629], [0.0, 9.792, 0.629], [1.259, 5.341, 0.629], [0.0, 2.67, 0.629], [1.259, 8.902, 0.629], [0.0, 6.231, 0.629], [0.0, 3.561, 1.888], [3.777, 0.89, 1.888], [0.0, 7.121, 1.888], [3.777, 4.451, 1.888], [0.0, 0.0, 1.888], [3.777, 8.011, 1.888], [2.518, 3.561, 1.888], [1.259, 0.89, 1.888], [2.518, 7.121, 1.888], [1.259, 4.451, 1.888], [2.518, 0.0, 1.888], [1.259, 8.011, 1.888], [1.259, 5.341, 3.147], [0.0, 2.67, 3.147], [1.259, 8.902, 3.147], [0.0, 6.231, 3.147], [1.259, 1.78, 3.147], [0.0, 9.792, 3.147], [3.777, 5.341, 3.147], [2.518, 2.67, 3.147], [3.777, 8.902, 3.147], [2.518, 6.231, 3.147], [3.777, 1.78, 3.147], [2.518, 9.792, 3.147], [2.51, 3.554, 4.393], [3.767, 4.447, 4.383], [1.259, 0.878, 4.398], [0.0, -0.008, 4.401], [2.518, 7.121, 4.407], [3.778, 0.882, 4.407], [1.252, 4.451, 4.408], [1.26, 8.008, 4.404], [-0.006, 3.557, 4.405], [0.0, 7.12, 4.409], [2.521, 10.672, 4.41], [3.782, 8.008, 4.415], [2.512, 2.653, 5.628], [1.263, 1.77, 5.638], [3.762, 5.345, 5.631], [2.509, 6.235, 5.654], [3.784, 1.768, 5.663], [-0.0, 2.664, 5.659], [1.266, 8.891, 5.66], [0.02, 9.785, 5.667], [-0.014, 6.229, 5.669], [1.246, 5.351, 5.672], [2.533, 9.776, 5.675], [3.793, 8.898, 5.691], [2.508, 3.555, 6.841], [3.741, 4.442, 6.852], [5.018, 3.592, 6.903], [1.291, 0.904, 6.925], [0.044, 0.017, 6.918], [3.806, 0.867, 6.939], [1.242, 4.446, 6.924], [1.261, 7.986, 6.936], [2.515, 7.131, 6.937], [2.546, -0.0, 6.943], [5.006, 7.088, 6.97], [3.805, 8.018, 6.982], [1.283, 1.881, 8.064], [1.326, 8.915, 8.097], [2.462, 6.185, 8.108], [2.571, 2.705, 8.123], [5.04, 2.689, 8.151], [3.621, 5.24, 8.141], [3.822, 1.782, 8.147], [0.126, 9.82, 8.186], [2.586, 9.757, 8.233], [3.872, 8.965, 8.236], [1.196, 5.36, 8.232], [4.913, 6.119, 8.243], [3.017, 4.005, 9.134], [0.576, 10.635, 9.543], [2.365, 10.423, 9.694], [4.161, 1.313, 9.727], [4.232, 8.4, 9.73], [4.559, 6.747, 9.72], [4.491, 3.151, 9.748], [1.338, 4.75, 9.756], [1.915, 7.559, 9.94], [1.622, 2.198, 10.173], [3.326, 4.048, 10.82], [3.364, 9.365, 10.944], [0.529, 5.871, 10.885], [0.132, 9.378, 10.907], [3.224, 0.488, 10.957], [0.164, 4.146, 11.009], [4.971, 0.479, 11.035], [3.857, 5.73, 11.112], [2.595, 3.155, 12.147], [2.675, 8.395, 12.199], [0.954, 8.551, 12.15], [1.19, 6.788, 12.173], [0.849, 3.213, 12.281], [2.545, 1.356, 12.242], [2.934, 6.589, 12.31], [0.787, 1.351, 12.338], [3.641, 7.636, 13.494], [3.375, 2.323, 13.5], [4.344, 4.903, 13.621], [4.264, 10.226, 13.258], [1.76, 9.362, 13.484], [1.854, 4.032, 13.506], [1.862, 5.782, 13.495], [1.813, 0.429, 13.501], [0.251, 7.676, 13.482], [-0.017, 2.369, 13.507], [0.946, 6.63, 14.715], [0.728, 1.238, 14.588], [2.664, 6.824, 14.785], [2.44, 1.493, 14.863], [2.846, 8.618, 14.666], [2.665, 3.224, 14.818], [1.162, 8.361, 14.889], [0.969, 3.035, 14.835], [0.122, 5.778, 15.93], [-0.062, 0.286, 15.782], [3.44, 5.886, 15.954], [3.318, 0.627, 16.059], [3.512, 4.087, 15.996], [3.636, 9.587, 15.82], [0.214, 3.989, 16.007], [0.274, 9.252, 16.071], [1.003, 4.963, 17.242], [0.956, 10.362, 17.211], [1.876, 2.336, 17.354], [1.76, 7.54, 17.279], [4.258, 6.734, 17.232], [4.441, 1.369, 17.214], [4.411, 3.116, 17.246], [4.215, 8.481, 17.215], [2.647, 5.013, 17.252], [2.604, 10.259, 17.216]]}, "structure_relaxed_in_r2scan": {"lattice_angstrom": [[5.035, 0.0, 0.0], [0.0, 10.682, 0.0], [-1.293, 2.715, 32.04]], "species": ["B", "B", "B", "B", "B", "B", "B", "B", "B", "B", "B", "B", "B", "B", "B", "B", "Sc", "Sc", "B", "B", "B", "B", "B", "B", "B", "B", "C", "C", "C", "C", "C", "C", "C", "C", "C", "C", "C", "C", "C", "C", "C", "C", "C", "C", "C", "C", "C", "C", "C", "C", "C", "C", "C", "C", "C", "C", "C", "C", "C", "C", "C", "C", "C", "C", "C", "C", "C", "C", "C", "C", "C", "C", "C", "C", "C", "C", "C", "C", "C", "C", "C", "C", "C", "C", "C", "C", "C", "C", "C", "C", "C", "C", "C", "C", "C", "C", "C", "C", "C", "C", "C", "C", "C", "C", "C", "C", "C", "C", "C", "C", "C", "C", "C", "C", "C", "C", "C", "C", "C", "C", "C", "C", "C", "C", "C", "C", "C", "C", "C", "C", "C", "C", "C", "C", "C", "C", "C", "C", "C", "C", "C", "C", "C", "C", "C", "C", "C", "C", "C", "C", "C", "C", "C", "C", "C", "C", "C", "C", "C", "C", "C", "C", "C", "C", "C", "C", "C", "C", "C", "C", "C", "C", "C", "C", "C", "C", "C", "C", "C", "C", "C", "C", "C", "C", "C", "C", "C", "C", "C", "C", "C", "C", "C", "C", "C", "C", "C", "C", "C", "C", "C", "C", "C", "C", "C", "C", "B", "B", "B", "B", "B", "B", "B", "B", "Sc", "Sc", "B", "B", "B", "B", "B", "B", "B", "B", "B", "B", "B", "B", "B", "B", "B", "B", "B", "B", "Sc", "Sc", "B", "B", "B", "B", "B", "B", "B", "B", "B", "B", "B", "B", "B", "B", "B", "B", "B", "B", "B", "B", "B", "B", "B", "B", "Sc", "Sc", "B", "B", "B", "B", "B", "B"], "cartesian_positions_angstrom": [[4.557, 6.568, -13.581], [4.806, 1.29, -13.556], [1.525, 1.393, -13.545], [1.549, 3.219, -13.561], [1.609, 8.564, -13.516], [1.225, 6.847, -13.428], [4.841, 3.1, -13.499], [4.934, 8.308, -13.431], [3.596, 5.695, -12.367], [2.541, 9.402, -12.306], [4.148, 0.427, -12.255], [2.243, 4.134, -12.278], [1.916, 5.879, -12.173], [2.319, 0.538, -12.216], [4.263, 9.306, -12.178], [4.086, 3.958, -12.143], [0.68, 2.23, -11.457], [0.588, 7.598, -11.149], [2.946, 6.76, -10.996], [3.31, 1.302, -10.986], [0.091, 10.426, -10.986], [1.138, 4.749, -10.999], [2.985, 3.174, -10.978], [3.3, 8.373, -10.994], [1.837, 0.309, -10.546], [4.485, 4.06, -10.45], [2.635, 6.134, -9.518], [3.657, 8.983, -9.515], [4.965, 9.769, -9.498], [1.317, 5.357, -9.487], [2.368, 9.877, -9.423], [3.926, 5.241, -9.412], [3.745, 1.769, -9.419], [2.54, 2.691, -9.414], [1.294, 1.797, -9.386], [4.991, 2.671, -9.392], [1.199, 8.934, -9.368], [0.051, 6.195, -9.376], [2.548, 7.092, -8.24], [3.742, 8.025, -8.248], [1.257, 7.988, -8.211], [-0.0, 7.139, -8.208], [1.279, 4.438, -8.199], [5.004, 0.01, -8.202], [3.749, 0.874, -8.193], [2.534, 3.578, -8.174], [1.232, 0.902, -8.155], [2.478, 0.017, -8.138], [0.019, 3.543, -8.136], [3.812, 4.429, -8.129], [2.53, 6.225, -6.945], [3.757, 8.894, -6.952], [5.019, 9.777, -6.948], [1.267, 5.346, -6.944], [1.252, 8.887, -6.924], [-0.004, 6.231, -6.926], [3.769, 1.772, -6.918], [2.509, 2.66, -6.918], [2.497, 9.783, -6.916], [3.787, 5.335, -6.91], [-0.003, 2.658, -6.896], [1.242, 1.779, -6.898], [2.516, 7.117, -5.681], [1.252, 8.004, -5.666], [3.77, 8.009, -5.681], [5.028, 10.678, -5.674], [-0.006, 7.118, -5.673], [1.258, 4.455, -5.664], [3.764, 0.88, -5.666], [2.516, 3.56, -5.667], [2.508, -0.008, -5.66], [1.254, 0.885, -5.653], [0.0, 3.561, -5.655], [3.776, 4.45, -5.648], [2.522, 6.233, -4.41], [1.262, 5.347, -4.406], [3.776, 8.899, -4.413], [5.034, 9.789, -4.412], [3.777, 1.777, -4.409], [1.256, 8.897, -4.406], [2.518, 2.668, -4.407], [0.0, 6.234, -4.407], [2.514, 9.788, -4.406], [3.78, 5.342, -4.402], [5.032, 2.673, -4.399], [1.254, 1.783, -4.399], [0.0, 7.121, -3.147], [3.777, 4.451, -3.147], [0.0, 0.0, -3.147], [3.777, 8.011, -3.147], [0.0, 3.561, -3.147], [3.777, 0.89, -3.147], [2.518, 7.121, -3.147], [1.259, 4.451, -3.147], [2.518, 0.0, -3.147], [1.259, 8.011, -3.147], [2.518, 3.561, -3.147], [1.259, 0.89, -3.147], [1.259, 8.902, -1.888], [0.0, 6.231, -1.888], [1.259, 1.78, -1.888], [0.0, 9.792, -1.888], [1.259, 5.341, -1.888], [0.0, 2.67, -1.888], [3.777, 8.902, -1.888], [2.518, 6.231, -1.888], [3.777, 1.78, -1.888], [2.518, 9.792, -1.888], [3.777, 5.341, -1.888], [2.518, 2.67, -1.888], [2.518, 0.0, -0.629], [1.259, 8.011, -0.629], [2.518, 3.561, -0.629], [1.259, 0.89, -0.629], [2.518, 7.121, -0.629], [1.259, 4.451, -0.629], [0.0, 0.0, -0.629], [3.777, 8.011, -0.629], [0.0, 3.561, -0.629], [3.777, 0.89, -0.629], [0.0, 7.121, -0.629], [3.777, 4.451, -0.629], [3.777, 1.78, 0.629], [2.518, 9.792, 0.629], [3.777, 5.341, 0.629], [2.518, 2.67, 0.629], [3.777, 8.902, 0.629], [2.518, 6.231, 0.629], [1.259, 1.78, 0.629], [0.0, 9.792, 0.629], [1.259, 5.341, 0.629], [0.0, 2.67, 0.629], [1.259, 8.902, 0.629], [0.0, 6.231, 0.629], [0.0, 3.561, 1.888], [3.777, 0.89, 1.888], [0.0, 7.121, 1.888], [3.777, 4.451, 1.888], [0.0, 0.0, 1.888], [3.777, 8.011, 1.888], [2.518, 3.561, 1.888], [1.259, 0.89, 1.888], [2.518, 7.121, 1.888], [1.259, 4.451, 1.888], [2.518, 0.0, 1.888], [1.259, 8.011, 1.888], [1.259, 5.341, 3.147], [0.0, 2.67, 3.147], [1.259, 8.902, 3.147], [0.0, 6.231, 3.147], [1.259, 1.78, 3.147], [0.0, 9.792, 3.147], [3.777, 5.341, 3.147], [2.518, 2.67, 3.147], [3.777, 8.902, 3.147], [2.518, 6.231, 3.147], [3.777, 1.78, 3.147], [2.518, 9.792, 3.147], [2.514, 3.561, 4.394], [3.771, 4.454, 4.394], [1.255, 0.879, 4.407], [-0.003, -0.006, 4.406], [2.514, 7.128, 4.406], [3.78, 0.882, 4.412], [1.254, 4.452, 4.414], [1.257, 8.012, 4.407], [-0.005, 3.565, 4.399], [-0.002, 7.123, 4.418], [2.521, 10.674, 4.417], [3.778, 8.016, 4.419], [2.511, 2.658, 5.64], [1.259, 1.784, 5.645], [3.764, 5.348, 5.644], [2.511, 6.239, 5.657], [3.778, 1.773, 5.666], [-0.005, 2.671, 5.664], [1.25, 8.893, 5.664], [0.01, 9.792, 5.675], [-0.013, 6.235, 5.685], [1.247, 5.35, 5.68], [2.516, 9.78, 5.698], [3.784, 8.903, 5.697], [2.508, 3.561, 6.86], [3.739, 4.45, 6.862], [5.014, 3.593, 6.914], [1.286, 0.901, 6.94], [0.038, 0.013, 6.927], [3.804, 0.864, 6.949], [1.236, 4.444, 6.93], [1.261, 7.978, 6.937], [2.515, 7.129, 6.941], [2.545, 0.005, 6.953], [4.997, 7.094, 6.982], [3.796, 8.021, 6.984], [1.267, 1.877, 8.084], [1.327, 8.914, 8.076], [2.446, 6.196, 8.117], [2.575, 2.7, 8.129], [5.022, 2.692, 8.167], [3.617, 5.246, 8.148], [3.816, 1.765, 8.169], [0.137, 9.812, 8.202], [2.592, 9.747, 8.244], [3.881, 8.946, 8.245], [1.189, 5.35, 8.23], [4.909, 6.132, 8.258], [3.05, 4.048, 9.166], [0.599, 10.688, 9.545], [2.388, 10.412, 9.72], [4.2, 1.264, 9.71], [4.228, 8.388, 9.752], [4.603, 6.759, 9.738], [4.563, 3.204, 9.72], [1.357, 4.759, 9.748], [1.951, 7.606, 9.939], [1.744, 2.212, 10.197], [3.406, 3.99, 10.856], [3.332, 9.332, 10.947], [0.568, 5.884, 10.93], [0.073, 9.427, 10.952], [3.286, 0.472, 10.992], [0.239, 4.147, 11.024], [5.062, 0.582, 11.042], [3.9, 5.75, 11.084], [2.654, 3.114, 12.196], [2.65, 8.387, 12.203], [0.935, 8.582, 12.183], [1.223, 6.821, 12.205], [0.92, 3.238, 12.319], [2.647, 1.323, 12.302], [2.954, 6.612, 12.308], [0.881, 1.4, 12.344], [3.623, 7.637, 13.53], [3.489, 2.283, 13.529], [4.424, 4.942, 13.346], [4.307, 10.214, 13.194], [1.776, 9.369, 13.497], [1.883, 4.067, 13.529], [1.959, 5.794, 13.511], [1.836, 0.431, 13.527], [0.224, 7.7, 13.494], [0.083, 2.396, 13.553], [0.891, 6.576, 14.645], [0.791, 1.24, 14.651], [2.569, 6.918, 14.897], [2.486, 1.572, 14.91], [2.858, 8.651, 14.698], [2.819, 3.299, 14.764], [1.196, 8.303, 14.918], [1.148, 2.981, 14.934], [0.034, 5.654, 15.843], [-0.053, 0.297, 15.816], [3.395, 5.986, 16.068], [3.319, 0.645, 16.085], [3.692, 4.236, 15.899], [3.666, 9.607, 15.857], [0.342, 3.914, 16.118], [0.309, 9.256, 16.059], [1.061, 5.041, 17.238], [0.964, 10.313, 17.249], [1.898, 2.318, 17.516], [1.816, 7.579, 17.379], [4.398, 6.769, 17.247], [4.409, 1.38, 17.266], [4.359, 3.122, 17.262], [4.327, 8.502, 17.271], [2.686, 4.932, 17.257], [2.605, 10.308, 17.25]]}}], "notes_on_the_results": {"notes": ["the search could add or remove atoms at the chemical potentials given, as if from a reservoir, and the interface energy includes what that gained; had the two crystals been their only source, with pure elements left over, the same cells would give 3.94 J/m², or less if those elements reacted in turn"]}, "run_times": ["structure search with the learned potential PET-MAD, 3 runs (174 to 268 atoms): 1,192 to 1,833 s each on 16 vCPUs (AMD EPYC).", "r²SCAN relaxation in our DFT code, 3 runs (174 to 268 atoms): 424 to 602 s each on 16 vCPUs (AMD EPYC, Intel Xeon).", "r²SCAN single point in our DFT code (257 atoms): 1,074 s on 16 vCPUs (Intel Xeon).", "r²SCAN single point in our DFT code, 2 runs (174 to 268 atoms): 158 to 208 s each on 16 vCPUs (Intel Xeon)."]}